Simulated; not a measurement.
{"series": "Responses to fields and strains: Fluorite oxides with 1 Al on cation sites and 1 H on anion sites, in a cell of 32 formula units, stress-free", "what_changes": "the host", "about": "These values are gathered from the members' own records, and the series may have further members that aren't given here. A pair of members is compared in the methods that have both. The methods disagree on it if two put it in opposite orders, each by more than any stated margin, and it's otherwise too close to tell if one is within that margin. Signs are counted likewise. A percentage is null where the mean size is within the margin. Agreement between methods doesn't show that they're right.", "quantities": [{"quantity": "the polar phase's mean static permittivity", "methods_and_checks": ["DFT, for one domain at 0 K, from structures that the learned potential PET-MAD proposed. Each functional has its own relaxations. Against measurements, the static permittivity of stress-free cells in r²SCAN+rVV10 had errors of −31 to +145% (8 values) in HfO2 and its alloys and −11 to +27% (6 values) in ZrO2 and its alloys."], "members": [{"member": "Hf0.5Zr0.5O2", "r²SCAN+rVV10": 22.8, "r²SCAN": 23.6, "PBEsol": 24.1, "LDA": 22.6, "HSE06": 22.7}, {"member": "HfO2", "r²SCAN+rVV10": 21.0, "r²SCAN": 21.7, "PBEsol": 22.3, "LDA": 21.1, "HSE06": 20.9}, {"member": "ZrO2", "r²SCAN+rVV10": 25.0, "r²SCAN": 25.8, "PBEsol": 26.3, "LDA": 24.5, "HSE06": 24.8}], "agreement": {"margin": 0.2, "all methods": {"on_each_member's_sign": {"agree": 3, "disagree": 0}, "on_each_pair's_order": {"agree": 3, "disagree": 0}}, "r²SCAN against r²SCAN+rVV10": {"on_each_member's_sign": {"agree": 3, "disagree": 0}, "on_each_pair's_order": {"agree": 3, "disagree": 0}, "mean_difference": 0.767, "mean_absolute_difference_as_percent_of_the_mean_size": 3.3, "mean_absolute_difference_in_changes_between_members_as_percent_of_their_mean_size": 2.5}, "PBEsol against r²SCAN+rVV10": {"on_each_member's_sign": {"agree": 3, "disagree": 0}, "on_each_pair's_order": {"agree": 3, "disagree": 0}, "mean_difference": 1.3, "mean_absolute_difference_as_percent_of_the_mean_size": 5.7, "mean_absolute_difference_in_changes_between_members_as_percent_of_their_mean_size": 0.0}, "LDA against r²SCAN+rVV10": {"on_each_member's_sign": {"agree": 3, "disagree": 0}, "on_each_pair's_order": {"agree": 3, "disagree": 0}, "mean_difference": -0.2, "mean_absolute_difference_as_percent_of_the_mean_size": 1.2, "mean_absolute_difference_in_changes_between_members_as_percent_of_their_mean_size": 15.0}, "HSE06 against r²SCAN+rVV10": {"on_each_member's_sign": {"agree": 3, "disagree": 0}, "on_each_pair's_order": {"agree": 3, "disagree": 0}, "mean_difference": -0.133, "mean_absolute_difference_as_percent_of_the_mean_size": 0.6, "mean_absolute_difference_in_changes_between_members_as_percent_of_their_mean_size": 2.5}}}, {"quantity": "the polar phase's e33, in C/m²", "methods_and_checks": ["DFT, for one domain at 0 K, from structures that the learned potential PET-MAD proposed. Each functional has its own relaxations. Signs are for an axis along the polarisation, as counted from the fluorite structure. This quantity wasn't checked against measurements in HfO2 or ZrO2."], "members": [{"member": "Hf0.5Zr0.5O2", "r²SCAN+rVV10": -1.65, "r²SCAN": -1.51, "PBEsol": -1.58, "LDA": -1.75, "HSE06": -1.49}, {"member": "HfO2", "r²SCAN+rVV10": -1.54, "r²SCAN": -1.44, "PBEsol": -1.48, "LDA": -1.59, "HSE06": -1.46}, {"member": "ZrO2", "r²SCAN+rVV10": -1.82, "r²SCAN": -1.65, "PBEsol": -1.73, "LDA": -1.94, "HSE06": -1.57}], "agreement": {"margin": 0.015, "all methods": {"on_each_member's_sign": {"agree": 3, "disagree": 0}, "on_each_pair's_order": {"agree": 3, "disagree": 0}}, "r²SCAN against r²SCAN+rVV10": {"on_each_member's_sign": {"agree": 3, "disagree": 0}, "on_each_pair's_order": {"agree": 3, "disagree": 0}, "mean_difference": 0.137, "mean_absolute_difference_as_percent_of_the_mean_size": 8.2, "mean_absolute_difference_in_changes_between_members_as_percent_of_their_mean_size": 25.0}, "PBEsol against r²SCAN+rVV10": {"on_each_member's_sign": {"agree": 3, "disagree": 0}, "on_each_pair's_order": {"agree": 3, "disagree": 0}, "mean_difference": 0.0733, "mean_absolute_difference_as_percent_of_the_mean_size": 4.4, "mean_absolute_difference_in_changes_between_members_as_percent_of_their_mean_size": 10.7}, "LDA against r²SCAN+rVV10": {"on_each_member's_sign": {"agree": 3, "disagree": 0}, "on_each_pair's_order": {"agree": 3, "disagree": 0}, "mean_difference": -0.09, "mean_absolute_difference_as_percent_of_the_mean_size": 5.4, "mean_absolute_difference_in_changes_between_members_as_percent_of_their_mean_size": 25.0}, "HSE06 against r²SCAN+rVV10": {"on_each_member's_sign": {"agree": 3, "disagree": 0}, "on_each_pair's_order": {"agree": 3, "disagree": 0}, "mean_difference": 0.163, "mean_absolute_difference_as_percent_of_the_mean_size": 9.8, "mean_absolute_difference_in_changes_between_members_as_percent_of_their_mean_size": 60.7}}}, {"quantity": "the polar phase's d33 with its plane clamped, in pm/V", "methods_and_checks": ["DFT, for one domain at 0 K, from structures that the learned potential PET-MAD proposed. Each functional has its own relaxations. Signs are for an axis along the polarisation, as counted from the fluorite structure. This quantity wasn't checked against measurements in HfO2 or ZrO2."], "members": [{"member": "Hf0.5Zr0.5O2", "r²SCAN+rVV10": -4.34, "r²SCAN": -3.93, "PBEsol": -4.32, "LDA": -4.65, "HSE06": -3.79}, {"member": "HfO2", "r²SCAN+rVV10": -3.87, "r²SCAN": -3.6, "PBEsol": -3.91, "LDA": -4.07, "HSE06": -3.62}, {"member": "ZrO2", "r²SCAN+rVV10": -4.97, "r²SCAN": -4.44, "PBEsol": -4.89, "LDA": -5.37, "HSE06": -4.07}], "agreement": {"margin": 0.05, "all methods": {"on_each_member's_sign": {"agree": 3, "disagree": 0}, "on_each_pair's_order": {"agree": 3, "disagree": 0}}, "r²SCAN against r²SCAN+rVV10": {"on_each_member's_sign": {"agree": 3, "disagree": 0}, "on_each_pair's_order": {"agree": 3, "disagree": 0}, "mean_difference": 0.403, "mean_absolute_difference_as_percent_of_the_mean_size": 9.2, "mean_absolute_difference_in_changes_between_members_as_percent_of_their_mean_size": 23.6}, "PBEsol against r²SCAN+rVV10": {"on_each_member's_sign": {"agree": 3, "disagree": 0}, "on_each_pair's_order": {"agree": 3, "disagree": 0}, "mean_difference": 0.02, "mean_absolute_difference_as_percent_of_the_mean_size": 1.1, "mean_absolute_difference_in_changes_between_members_as_percent_of_their_mean_size": 10.9}, "LDA against r²SCAN+rVV10": {"on_each_member's_sign": {"agree": 3, "disagree": 0}, "on_each_pair's_order": {"agree": 3, "disagree": 0}, "mean_difference": -0.303, "mean_absolute_difference_as_percent_of_the_mean_size": 6.9, "mean_absolute_difference_in_changes_between_members_as_percent_of_their_mean_size": 18.2}, "HSE06 against r²SCAN+rVV10": {"on_each_member's_sign": {"agree": 3, "disagree": 0}, "on_each_pair's_order": {"agree": 3, "disagree": 0}, "mean_difference": 0.567, "mean_absolute_difference_as_percent_of_the_mean_size": 12.9, "mean_absolute_difference_in_changes_between_members_as_percent_of_their_mean_size": 59.1}}}, {"quantity": "the tetragonal phase's mean static permittivity", "methods_and_checks": ["DFT, for one domain at 0 K, from structures that the learned potential PET-MAD proposed. Each functional has its own relaxations. Against measurements, the static permittivity of stress-free cells in r²SCAN+rVV10 had errors of −31 to +145% (8 values) in HfO2 and its alloys and −11 to +27% (6 values) in ZrO2 and its alloys."], "members": [{"member": "Hf0.5Zr0.5O2", "note": "In HSE06 the tetragonal cell has distorted with the cell's own period, and only 48% of the Hf and Zr that could have eight bonds keep them. That can halve its permittivity. The other methods are in a less distorted form. In r²SCAN+rVV10 the tetragonal cell would deform if it were wholly free, so its permittivity is only that of a held cell. The other methods weren't tested for that.", "PBEsol": 54.5, "LDA": 40.8, "HSE06": 30.0}, {"member": "HfO2", "note": "In every method the tetragonal cell has distorted with the cell's own period, and only 39 to 45% of the Hf and Zr that could have eight bonds keep them. That can halve its permittivity.", "r²SCAN+rVV10": 28.3, "r²SCAN": 28.4, "PBEsol": 29.4, "LDA": 28.3, "HSE06": 26.8}, {"member": "ZrO2", "r²SCAN+rVV10": 44.5, "r²SCAN": 51.2, "PBEsol": 47.1, "LDA": 36.9, "HSE06": 47.5}]}, {"quantity": "the monoclinic phase's mean static permittivity", "methods_and_checks": ["DFT, for one domain at 0 K, from structures that the learned potential PET-MAD proposed. Each functional has its own relaxations. Against measurements, the static permittivity of stress-free cells in r²SCAN+rVV10 had errors of −31 to +145% (8 values) in HfO2 and its alloys and −11 to +27% (6 values) in ZrO2 and its alloys."], "members": [{"member": "Hf0.5Zr0.5O2", "r²SCAN+rVV10": 18.1, "r²SCAN": 18.4, "PBEsol": 19.0, "LDA": 18.1, "HSE06": 17.7}, {"member": "HfO2", "r²SCAN+rVV10": 16.9, "r²SCAN": 17.3, "PBEsol": 17.9, "LDA": 17.2, "HSE06": 16.6}, {"member": "ZrO2", "r²SCAN+rVV10": 19.2, "r²SCAN": 19.5, "PBEsol": 20.0, "LDA": 19.0, "HSE06": 18.7}], "agreement": {"margin": 0.2, "all methods": {"on_each_member's_sign": {"agree": 3, "disagree": 0}, "on_each_pair's_order": {"agree": 3, "disagree": 0}}, "r²SCAN against r²SCAN+rVV10": {"on_each_member's_sign": {"agree": 3, "disagree": 0}, "on_each_pair's_order": {"agree": 3, "disagree": 0}, "mean_difference": 0.333, "mean_absolute_difference_as_percent_of_the_mean_size": 1.8, "mean_absolute_difference_in_changes_between_members_as_percent_of_their_mean_size": 4.3}, "PBEsol against r²SCAN+rVV10": {"on_each_member's_sign": {"agree": 3, "disagree": 0}, "on_each_pair's_order": {"agree": 3, "disagree": 0}, "mean_difference": 0.9, "mean_absolute_difference_as_percent_of_the_mean_size": 5.0, "mean_absolute_difference_in_changes_between_members_as_percent_of_their_mean_size": 8.7}, "LDA against r²SCAN+rVV10": {"on_each_member's_sign": {"agree": 3, "disagree": 0}, "on_each_pair's_order": {"agree": 3, "disagree": 0}, "mean_difference": 0.0333, "mean_absolute_difference_as_percent_of_the_mean_size": 0.9, "mean_absolute_difference_in_changes_between_members_as_percent_of_their_mean_size": 21.7}, "HSE06 against r²SCAN+rVV10": {"on_each_member's_sign": {"agree": 3, "disagree": 0}, "on_each_pair's_order": {"agree": 3, "disagree": 0}, "mean_difference": -0.4, "mean_absolute_difference_as_percent_of_the_mean_size": 2.2, "mean_absolute_difference_in_changes_between_members_as_percent_of_their_mean_size": 8.7}}}]}